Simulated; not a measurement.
{"formula": "NH4Al(CO3)(OH)2", "space_group": "Pnma", "property": "Bader charges", "method": {"name": "r²SCAN+rVV10, with Bader's analysis of the density", "program": "our DFT code", "known_error": "In our tests on over 100 crystals, our DFT code's and VASP's mean charges of an element differed by 0.01 e in the median, and by about 0.3 e at most, in perchlorates, where our DFT code's match a calculation with all the electrons."}, "notes": ["Sites are numbered by element in the order of the structure's list, and are given only where an element's atoms differ by 0.05 e or more.", "A Bader charge is not an oxidation state: in a salt it's usually smaller, and in an alloy it also counts how the atoms share the space.", "Our own script averages the atoms' charges, and gives any maximum of the density on a bond between two like atoms of a non-metal or metalloid to those atoms.", "The remaining notes are on the crystal's structure and ground state.", "The gap in r²SCAN+rVV10 is typically 20 to 30% too narrow, by our tests."], "values": {"mean_charges_e": {"N": -1.23, "H": 0.55, "Al": 2.6, "C": 2.37, "O": -1.41}, "charges_of_unlike_sites_e": {"H1": 0.51, "H2": 0.51, "H3": 0.51, "H4": 0.63, "O1": -1.38, "O2": -1.31, "O3": -1.39, "O4": -1.48}, "mean_basin_volumes_Å3": {"N": 15.6, "H": 2.1, "Al": 3.2, "C": 3.2, "O": 14.9}}, "structure": {"cell": {"a": 5.7, "b": 6.488, "c": 11.863}, "sites": [["N", "4c", 0.2324, 0.25, 0.1041], ["H", "4c", 0.0561, 0.25, 0.0833], ["H", "4c", 0.334, 0.25, 0.0323], ["H", "8d", 0.2334, 0.6225, 0.6541], ["H", "8d", 0.2384, 0.5279, 0.8338], ["Al", "4c", 0.484, 0.25, 0.7504], ["C", "4c", 0.2375, 0.25, 0.5387], ["O", "4c", 0.0373, 0.25, 0.5911], ["O", "4c", 0.2424, 0.25, 0.4317], ["O", "4c", 0.4313, 0.25, 0.5945], ["O", "8d", 0.2337, 0.058, 0.7664]], "relaxed_in": "r²SCAN+rVV10", "starting_structure": "a calculated one from the Materials Cloud three-dimensional crystals database, as copied in the data set Massive Atomic Diversity"}, "ground_state": {"method": "r²SCAN+rVV10", "program": "our DFT code", "energy_above_hull_meV_per_atom": 0, "magnetic_order": "none"}, "run_times": {"this_property": ["Our DFT code, r²SCAN+rVV10 single point with Bader charges (56 atoms, 100 k-points): 25 s on 16 vCPUs (AMD EPYC)."]}}